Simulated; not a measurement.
{"formula": "Cu2Ge", "space_group": "P4/nmm", "property": "optical response and colour of a metal", "method": {"name": "r²SCAN", "program": "dft", "known_error": "In our tests on 21 metals, its reflectance near 633 nm missed the measured one by 4 percentage points in the median, but by 19 to 28 in copper, TiN and AuAl₂, and in an earlier test by 38 in VN."}, "notes": ["The spectrum is that of independent particles, without local fields or spin–orbit coupling. The free electrons' damping isn't calculated, but taken as 0.1 eV. The transitions between bands are smeared by 0.1 eV, and their lifetimes, which would smooth peaks and dips, are left out.", "A reflectance is a flat surface's at normal incidence, and the colour is that of its mirror reflection in daylight. They and ε are means over polarisations. The film is free-standing and has that mean ε, and the sunlight is AM1.5G. The sphere is far smaller than the wavelength, and a value for a range is a mean over photon energy. The dip is the lowest clear local minimum from 390 to 750 nm, and its place is only rough.", "r²SCAN puts the filled d bands of Cu too high, so any transitions from them begin too low, in a true metal by some tenths of an eV.", "The lowest plasmon is taken as the first energy at which ε₁ rises through zero with an ε₂ under 2, or under 5 if that zero is sharp. The strongest peak of energy loss can lie far higher. Over 8 eV ε₁ often grazes zero, so the plasmon can be many eV wide, and another zero could have counted. Its energy hasn't been tested against measurement."], "structure": {"origin_choice": 2, "cell": {"a": 3.699, "c": 5.949}, "sites": [["Cu", "2a", 0.75, 0.25, 0], ["Cu", "2c", 0.25, 0.25, 0.2967], ["Ge", "2c", 0.25, 0.25, 0.7033]], "relaxed_in": "r²SCAN", "starting_structure": "a calculated one from the Alexandria database"}, "values": {"unscreened_plasma_energy_of_free_electrons_eV": 8.19, "least_unscreened_plasma_energy_over_polarisations_eV": 7.29, "polarisation_of_plasmon_and_onset": "across c", "lowest_plasmon_eV": 16.71, "interband_onset_eV": null, "reflectance_percent": {"450 nm": 54, "550 nm": 59, "633 nm": 73, "650 nm": 76}, "permittivity_at_633_nm": {"ε1": -12, "ε2": 6.7}, "dip_in_reflectance": {"wavelength_nm": 480, "reflectance_percent": 46}, "interband_ε2": {"0.5 eV": 73, "0.75 eV": 47, "1 eV": 28, "1.25 eV": 15, "1.5 eV": 9.0, "2 eV": 5.8, "3 eV": 14, "5 eV": 7.9}, "plasmonic_quality_−ε1/ε2_at_633_nm": 1.7, "colour_CIELAB": {"L*": 81, "a*": 8, "b*": 6, "C*": 10}, "sunlight_absorbed_by_an_opaque_piece_percent": 24, "daylight_through_a_10_nm_film_percent": 41, "width_of_hyperbolic_range_eV": 0.0, "absorption_of_a_small_sphere_in_water_um2_per_um3": {"400 to 700 nm": 19, "700 to 1350 nm": 2.1}, "mean_interband_ε2_from_800_to_2500_nm": 32}, "ground_state": {"method": "r²SCAN", "program": "dft", "energy_above_hull_meV_per_atom": 81, "magnetic_order": "none"}, "notes_on_the_results": {"notes": ["The free electrons' plasma energy is 8.19 eV (8.6 across c and 7.3 along c). The plasmon is given for light polarised across c, where the crystal conducts best. That polarisation's ε₁ first rises through zero at 2.65 eV, but with an ε₂ of 12 that is too damped to count as a plasmon. The lowest zero that is sharp, or has little loss, is the plasmon at 16.71 eV.", "Up to 8 eV, the mean ε₂ of the transitions between bands has a local peak of 19 at 2.8 eV. For light polarised across c, the ε₂ of the transitions between bands is already over 1 at 0.3 eV, the lowest energy that is looked at, so no onset is given. A clear window, in which it stays under 1 just above the plasmon, is looked for only where the plasmon lies under 5 eV.", "At 633 nm, by axis, ε is −15 + 6.3i across c and −3.6 + 7.4i along c. Depending on the polarisation, it reflects 84% across c and 50% along c, a contrast of 33 points by the unrounded values.", "Between 0.5 and 5 eV, a small sphere of it in water absorbs with its most prominent peak at 2.45 eV, where its cross-section for each volume is 28 μm² per μm³ and ε is −4.3 + 7.4i for the polarisation that absorbs most. By 5 eV that cross-section has risen further, to 65. The sphere's plasmon needs ε₁ near −3.5 and a small ε₂.", "From 2.06 eV to 2.65 eV, ε₁ is negative for one polarisation and positive for another, and that is the widest of several such stretches. But to count as hyperbolic it has to be larger in size than ε₂ in both, and no such range is 0.05 eV wide. Within that stretch it comes nearest at 2.40 eV, where ε is −5.7 + 7.2i across c and 5.1 + 15i along c."]}, "run_times": {"this_property": ["r²SCAN single point with independent-particle optics (6 atoms, 720 k-points, 180-point k-mesh for the optics, 80 bands, k·p interpolation between the k-points): 31 s on 4 vCPUs (AMD EPYC)."]}}